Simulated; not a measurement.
{"formula": "La3Ru2Ag", "space_group": "P4/mmm", "property": "Bader charges", "method": {"name": "r²SCAN, with Bader's analysis of the density", "program": "our DFT code", "known_error": "In our tests on over 100 crystals, our DFT code's and VASP's mean charges of an element differed by 0.01 e in the median, and by about 0.3 e at most, in perchlorates, where our DFT code's match a calculation with all the electrons."}, "notes": ["A Bader charge is not an oxidation state: in a salt it's usually smaller, and in an alloy it also counts how the atoms share the space.", "Our own script averages the atoms' charges, and gives any maximum of the density on a bond between two like atoms of a non-metal or metalloid to those atoms.", "Electrons between the atoms, as in an electride, count as an atom's unless the density has a maximum there."], "structure": {"cell": {"a": 3.529, "c": 11.628}, "sites": [["La", "1a", 0, 0, 0], ["La", "2g", 0, 0, 0.307], ["Ru", "2h", 0.5, 0.5, 0.1632], ["Ag", "1d", 0.5, 0.5, 0.5]], "relaxed_in": "r²SCAN", "starting_structure": "a calculated one from the Alexandria database"}, "values": {"mean_charges_e": {"La": 1.21, "Ru": -1.39, "Ag": -0.86}, "mean_basin_volumes_Å3": {"La": 22.0, "Ru": 25.3, "Ag": 28.4}}, "ground_state": {"method": "r²SCAN", "program": "our DFT code", "energy_above_hull_meV_per_atom": 58, "magnetic_order": "none"}, "run_times": {"this_property": ["Our DFT code, r²SCAN single point with Bader charges (6 atoms, 588 k-points): 20 s on 4 vCPUs (AMD EPYC)."]}}